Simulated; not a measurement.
{"formula": "Nb3B3C", "space_group": "Cmcm", "property": "Bader charges", "method": {"name": "r²SCAN, with Bader's analysis of the density", "program": "our DFT code", "known_error": "In our tests on over 100 crystals, our DFT code's and VASP's mean charges of an element differed by 0.01 e in the median, and by about 0.3 e at most, in perchlorates, where our DFT code's match a calculation with all the electrons."}, "notes": ["Sites are numbered by element in the order of the structure's list, and are given only where an element's atoms differ by 0.05 e or more.", "A Bader charge is not an oxidation state: in a salt it's usually smaller, and in an alloy it also counts how the atoms share the space.", "Our own script averages the atoms' charges, and gives any maximum of the density on a bond between two like atoms of a non-metal or metalloid to those atoms.", "Electrons between the atoms, as in an electride, count as an atom's unless the density has a maximum there."], "values": {"mean_charges_e": {"Nb": 1.46, "B": -0.84, "C": -1.86}, "charges_of_unlike_sites_e": {"Nb1": 1.44, "Nb2": 1.67, "Nb3": 1.26, "B1": -0.8, "B2": -0.74, "B3": -0.97}, "mean_basin_volumes_Å3": {"Nb": 11.8, "B": 8.8, "C": 11.5}}, "structure": {"cell": {"a": 3.264, "b": 28.693, "c": 3.132}, "sites": [["Nb", "4c", 0, 0.0468, 0.25], ["Nb", "4c", 0, 0.7125, 0.25], ["Nb", "4c", 0, 0.862, 0.25], ["B", "4c", 0, 0.421, 0.25], ["B", "4c", 0, 0.4845, 0.25], ["B", "4c", 0, 0.6125, 0.25], ["C", "4c", 0, 0.7876, 0.25]], "relaxed_in": "r²SCAN", "starting_structure": "a measured one from the Crystallography Open Database"}, "ground_state": {"method": "r²SCAN", "program": "our DFT code", "energy_above_hull_meV_per_atom": 0, "magnetic_order": "none"}, "run_times": {"this_property": ["Our DFT code, r²SCAN single point with Bader charges (14 atoms, 576 k-points): 7 s on 16 vCPUs (AMD EPYC)."]}}